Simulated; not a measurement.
{"formula": "FeNb2S4", "space_group": "P-3m1", "property": "band gap", "method": {"name": "HSE06, without phonons or spin–orbit coupling", "program": "dft", "known_error": "In our tests HSE06 left no gap in two magnets that are measured to have one of about 1 eV or more."}, "notes": ["The calculation keeps the crystal's symmetry, so it could miss a gap that needs orbitals or charges to order, or atoms to pair.", "The remaining notes are on the crystal's structure and ground state.", "Without a U, r²SCAN+rVV10 can turn an insulating sulfide or selenide with moments into a metal, as r²SCAN did GaV₄S₈ in our tests, though most such metals had no gap in HSE06 either.", "r²SCAN+rVV10 can give a metal moments that are too large, or that the real one lacks, and can choose the wrong order.", "r²SCAN puts the magnetic metals Cr, Fe and Co too low in energy beside many of their compounds, so this crystal's energy above the hull may be too high."], "caution": "Some of these results are doubtful; see the notes after them.", "values": {"band_gap_eV": 0.0}, "structure": {"cell": {"a": 3.334, "c": 12.243}, "sites": [["Fe", "1a", 0, 0, 0], ["Nb", "2c", 0, 0, 0.2561], ["S", "2d", "1/3", "2/3", 0.1237], ["S", "2d", "1/3", "2/3", 0.3818]], "relaxed_in": "r²SCAN+rVV10", "starting_structure": "a calculated one from the Alexandria database"}, "ground_state": {"method": "r²SCAN+rVV10", "program": "dft", "energy_above_hull_meV_per_atom": 80, "band_gap_eV": 0.0, "magnetic_order": "antiferromagnetic"}, "notes_on_the_results": {"notes": ["HSE06's state is the lower of two that were found with the d or f orbitals filled differently, by 31 meV per atom.", "The remaining notes are on the crystal's structure and ground state.", "Learned potentials relaxed some other structures of this formula and put them higher, and DFT didn't calculate them, so one may still be lower."]}, "run_times": {"this_property": ["HSE06 single point with band energies (14 atoms, 144 k-points, bands at 3 k-points, spin-polarised): 10 min on 16 vCPUs (Intel Xeon).", "HSE06 single point with band energies (14 atoms, 144 k-points, bands at 3 k-points, spin-polarised): 8.4 min on 32 vCPUs (Intel Xeon).", "PBEsol+U single point, 8 runs (14 atoms, 25 k-points, spin-polarised): 3 to 9 s each on 4 vCPUs (AMD EPYC), summing to 51 s.", "PBEsol+U search for the lowest filling of the orbitals (14 atoms, 25 k-points, spin-polarised, light settings): 20 s on 4 vCPUs (AMD EPYC).", "Together these used 7.3 vCPU-hours."]}}